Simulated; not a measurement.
{"formula": "BaCO3", "space_group": "C2/m", "property": "orbital make-up of the electronic states", "method": {"name": "r²SCAN, with Löwdin's projections of the states", "program": "our DFT code", "known_error": "In our tests on 61 crystals, our DFT code and VASP agreed within 0.05 eV on a centre and 1 point on a share nine times in ten, but another choice of orbitals often changes a share by 10 to 60% of itself, and typically moves a centre by 0.1 eV, or by 0.3 for an early metal's d and 0.7 for a metal's p."}, "notes": ["Our DFT code projects the states on free atoms' orbitals, made orthogonal by Löwdin's method, and our own script averages over energy, so counts and shares are approximate.", "A shell's centre is the mean energy of the middle 80% of its filled states, over all its element's atoms, and its marks are the means around their 10% and 90% points. Its count includes its share of the bonds, so a formally empty shell has one too.", "What a shell has below the lowest energy that is counted, as in the 2s bands of N, O and F, is left out, so its count can be short.", "Energies are from the valence-band top, and states are counted down to −12 eV, or −17 for Ba 5p. A shell may have gaps between its marks, so its centre is a mean and needn't be a level. Weight in a distant band can pull a mark far out, and the centre too.", "The shares of the highest filled and the lowest empty state are means over any states that are degenerate with them. Those within 0.3 eV can differ, since a flatter band nearby can outweigh that state.", "The rest of the states lies in shells that aren't named, such as most elements' outer s, or in no orbital, as between the atoms. At the lowest empty state it is so large that the named shells are a poor description. Most metals' empty p shells aren't projected on, so their neighbours' counts and shares take in part of that weight.", "The empty d shell of Ba is projected on for the shares, and not for the counts.", "The d shell of Ba is wide enough to take in part of the neighbours' states, so its weight in the filled states can be too high.", "These states are calculated without spin–orbit coupling, which would split Ba 5p.", "The remaining notes are on the crystal's structure and ground state.", "The gap in r²SCAN is typically 20 to 30% too narrow, by our tests."], "values": {"filled_shells": {"Ba 5p": {"electrons_per_atom": 6.0, "centre_eV": -10.74, "lower_mark_eV": -11.0, "upper_mark_eV": -9.2}, "C 2p": {"electrons_per_atom": 1.4, "centre_eV": -5.73, "lower_mark_eV": -6.2, "upper_mark_eV": -5.4}, "O 2p": {"electrons_per_atom": 4.9, "centre_eV": -2.95, "lower_mark_eV": -6.8, "upper_mark_eV": -0.6}}, "shares_within_0.3_eV_of_the_valence_band_top_percent": {"O 2p": 97, "Ba 5d": 2, "the rest": 1}, "shares_within_0.3_eV_of_the_conduction_band_bottom_percent": {"Ba 5d": 63, "C 2p": 6, "O 2p": 5, "the rest": 25}, "shares_of_the_highest_filled_state_percent": {"O 2p": 98, "Ba 5d": 1, "the rest": 1}, "shares_of_the_lowest_empty_state_percent": {"Ba 5d": 24, "O 2p": 5, "C 2p": 5, "the rest": 66}}, "structure": {"cell": {"a": 7.396, "b": 5.282, "c": 8.914, "beta": 115.69}, "sites": [["Ba", "2a", 0, 0, 0], ["Ba", "2d", 0, 0.5, 0.5], ["C", "4i", 0.1892, 0, 0.7329], ["O", "4i", 0.2107, 0, 0.5983], ["O", "8j", 0.1755, 0.2113, 0.8007]], "relaxed_in": "r²SCAN", "starting_structure": "a calculated one from the Materials Project"}, "ground_state": {"method": "r²SCAN", "program": "our DFT code", "energy_above_hull_meV_per_atom": 34, "magnetic_order": "none"}, "notes_on_the_results": {"notes": ["The highest energy at which Ba 5p holds most of the states is −10.43 eV, and the next band begins 2.40 eV above that.", "The remaining notes are on the crystal's structure and ground state.", "The crystal lies 34 meV per atom above another structure of this formula, a measured one (COD 9013804) in space group Pnma."]}, "run_times": {"this_property": ["Our DFT code, r²SCAN single point with density of states, 2 runs (10 atoms, 6×6×6 k-mesh, 14×14×14 k-mesh for the density of states): 17 to 20 s each on 16 vCPUs (AMD EPYC).", "Of these, the runs added for the analysis of the shells (methods run: r²SCAN) used 4.5 vCPU-minutes.", "Of these, the runs added for the analysis of the band edges (methods run: r²SCAN) used 5.3 vCPU-minutes.", "A calculation may also rest on runs that weren't added for it."]}}